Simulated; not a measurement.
{"formula": "Ag2ZnSiTe4", "space_group": "I-4", "property": "point defect", "of": {"defect": "Si vacancy"}, "method": {"name": "HSE06 supercell at one k-point, with the atoms held where r²SCAN+rVV10 left them after a search in PBEsol, and corrected for its size", "program": "VASP 6.6.1, with our DFT code for the band gap and the permittivities, and pydefect 0.10.1 for the correction"}, "notes": ["Charges from +4 to −4 were calculated, in a supercell of 48 atoms whose images lie 11.6 Å apart. There, at one mean-value k-point, away from Γ, VASP relaxed 53 defect structures with PBEsol, and then, with r²SCAN+rVV10, the best at each charge that the defect held. A relaxation stops, often at its first step in the second functional, once it is predicted to gain under 4 meV more in the first or 8 meV in the second, and that gain is counted. One that runs out of steps may have up to 50 meV left. The size correction (after Kumagai and Oba) uses a static permittivity of 11.1 to 11.2 by axis.", "At a charge of −2 or above, the vacancy's holes can bond the anions around it in many ways. So further starting structures brought those anions together, or moved one towards the empty site. The most promising new structures, if any, were also relaxed in r²SCAN+rVV10, and count where it finds them clearly lower. A still lower one isn't ruled out.", "The remaining notes are on the crystal's structure and ground state.", "r²SCAN+rVV10 puts Cu's and Ag's filled d levels too high, so such a compound's gap is typically 0.6 to 1.1 eV too narrow, and can close.", "With spin–orbit coupling a gap in r²SCAN+rVV10 is usually too narrow, so it needn't be nearer the real one than the gap without."], "caution": "Some of these results are doubtful; see the notes after them.", "values": {"host_band_gap_eV": 1.56, "stable_charges": [2, 0, -2, -3], "further_charges_may_be_stable": true, "transition_levels": [{"charges": "+2/0", "above_valence_band_eV": 0.42, "below_conduction_band_eV": 1.14}, {"charges": "0/-2", "above_valence_band_eV": 0.76, "below_conduction_band_eV": 0.8}, {"charges": "-2/-3", "above_valence_band_eV": 1.14, "below_conduction_band_eV": 0.42}]}, "structure": {"cell": {"a": 6.303, "c": 11.816}, "sites": [["Ag", "2a", 0, 0, 0], ["Ag", "2c", 0, 0.5, 0.25], ["Zn", "2b", 0, 0, 0.5], ["Si", "2d", 0, 0.5, 0.75], ["Te", "8g", 0.2243, 0.2593, 0.6269]], "relaxed_in": "r²SCAN+rVV10", "starting_structure": "a calculated one, made by putting other elements into a structure from the Materials Project or the Crystallography Open Database and relaxing it with the learned potential PET-OMat"}, "ground_state": {"method": "r²SCAN+rVV10", "program": "our DFT code", "energy_above_hull_meV_per_atom": 1, "magnetic_order": "none"}, "notes_on_the_results": {"notes": ["VASP then ran HSE06 on eight of the defect's structures and on the perfect cell, with the atoms held. Those are the states that were stable in r²SCAN or might become so, and the hybrid hasn't tested any other charge. The valence-band top is the perfect cell's highest level, moved by r²SCAN's step from its k-point to the true top, and the gap of 1.6 eV is HSE06's by our DFT code. These values leave out spin–orbit coupling, which narrows the ground state's gap by 0.18 eV.", "As the Fermi level rises through the gap, the defect's charge goes from +2 to 0, then −2, then −3. (+2/0) lies 0.42 eV above the valence-band top and 1.14 eV below the conduction-band bottom. It takes more than one electron at once, but there the charge +1 lies 0.07 eV higher, so near that a negative U isn't shown. (0/−2) lies 0.76 eV above the valence-band top and 0.80 eV below the conduction-band bottom. It takes more than one electron at once, but there the charge −1 lies 0.08 eV higher, so near that a negative U isn't shown. (−2/−3) lies 1.14 eV above the valence-band top and 0.42 eV below the conduction-band bottom.", "Counting from the valence-band top, the study from r²SCAN+rVV10's energies, in the same gap, has (+2/−1) at 0.26 eV; (−1/−2) at 0.79 eV; (−2/−3) at 1.19 eV. Not all of that study's levels are settled.", "At a charge of −3, with one unpaired electron and 54% of the atoms' spin on two Te, its 4 nearest Te (at first 2.53 Å away) move about 0.2 Å inwards. At a charge of −2, with two unpaired electrons and 53% of the atoms' spin on three Te, its 4 nearest Te (at first 2.53 Å away) move about 0.2 Å inwards. At a charge of 0, one Te atom nearby moves 1.6 Å towards the site, and then has 1 Zn at 2.74 Å and 2 Te at 2.88 Å. At a charge of +2, one Te atom nearby moves 2.2 Å, into the empty site, and then has 3 Te at 2.81 Å.", "Each charge's spin was chosen at a k-point that splits degenerate levels, and in PBEsol unless another came close there, so a higher one may be the true one. At a charge of +2 it has in effect become Te on Si's site beside a vacancy of Te. No barrier to that change was calculated, so a plain vacancy may persist, with other levels. Only the nearest neighbours are listed, so longer bonds may be left out.", "The closed shell at a charge of −4 didn't come out stable, but may be, since in r²SCAN the size correction and the valence-band top's move to HSE06's come to over two thirds of its level's height.", "The study in r²SCAN has these doubts, which the hybrid hasn't tested. With the Fermi level at the conduction-band bottom, Zn on Si's site and a distant vacancy of Zn together cost 2.5 eV less, so there this vacancy may turn into such a pair."], "on_the_method": {"known_error": "This sort of defect wasn't checked systematically, but donors' levels deeper than 0.1 eV were 0.3 eV from measured ones on average, and anion vacancies' 0.5 eV."}}, "run_times": {"this_property": ["Our DFT code, r²SCAN single point (8 atoms, 36 k-points): 6 s on 4 vCPUs (Intel Xeon 6975P-C).", "Our DFT code, r²SCAN single point (8 atoms, 200 k-points): 9 s on 16 vCPUs (Intel Xeon).", "Our DFT code, r²SCAN single point with band energies, 2 runs (8 atoms, 36 k-points): 11 s (bands at 18 k-points) and 20 s (bands at 62 k-points) on 4 vCPUs (Intel Xeon Platinum 8488C).", "Our DFT code, HSE06 single point with band energies (8 atoms, 75 k-points, bands at 4 k-points): 2.1 min on 16 vCPUs (AMD EPYC).", "Our DFT code, r²SCAN single point with band energies (8 atoms, 75 k-points, bands at 4 k-points): 9 s on 4 vCPUs (AMD EPYC).", "Our DFT code, r²SCAN DFPT Γ-point phonons, permittivity and Born charges with their ground state (8 atoms, 5×5×5 k-mesh, 7×7×7 k-mesh for the density and further k-points of its own for the field's response): 2.8 min on 16 vCPUs (AMD EPYC).", "pydefect, finite-size charge corrections, 69 runs: 2 to 4 s each on 4 vCPUs (AMD EPYC), summing to 2.9 min.", "Its runs, timed or not, include those on the perfect crystal, and the semilocal search for the defect's structures."]}}